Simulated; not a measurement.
{"material": "Ag(001) on ScPO₄(100) (zircon structure)", "family": "metal films on oxides and halides", "design": {"metal": "Ag(001)", "substrate": "ScPO4(100)"}, "interface": "Ag(001) on ScPO₄(100) (zircon structure)", "metal_structure": "fcc", "model": "A clean film on a clean face, at 0 K. It is strained to a common cell with at least six of its atoms to a layer, and never to a smaller one or a multiple of that, even where the two lattices match, so it usually meets the face at many different sites. The work of adhesion is the work to part them, or twice the metal's surface energy if that is less. The contact angle follows from it by the Young–Dupré equation.", "method": "r²SCAN+rVV10 with PAW at 450 eV, in the DFT code. The learned potential PET-MAD searched for the face's reconstruction and the film's placing, and DFT relaxed the lowest that it found, with the ceramic's lower half held and the film's outer layers rigid. There is no dipole correction. Each material's crystal and surface energy, and an insulator's band edges, were calculated once beforehand, and aren't among this design's timed runs.", "check_against_measurements": {"summary": "The work of adhesion was compared with published wetting, mostly read at second hand (Harding 1970, Ogino 1973, Li 1992, Gladkikh 2015, and others). Nearly all is of liquid drops, whose works were divided by 0.78, the median ratio of the liquids' measured tensions to the calculated surface energies. On 46 pairs, changes were 0.73 J/m² off, against 0.84 for predicting none, but changes of substrate alone were no better than predicting none, and Fe, Co and Ni on silica came out about 1 J/m² too low. So the least change is supported only for a change of metal. A single contact angle, fitted to all pairs, does better, at 0.60. Pairs that reacted in the laboratory were left out, though some are allowed here, such as Ti on MgO. The angle was not scored, and the height and the barrier are unchecked. Three pairs that were found later, on Y₂O₃ and BaTiO₃, were missed by 0.4 to 0.6 J/m², and leave those figures nearly as they are. Only 16 of the listed crystals were compared, so the rest are unchecked, as are films of Sb, Bi and compounds.", "properties": {"work of adhesion": {"bar": "missed, with an error in a change of 0.73 J/m² where at most 0.45 was allowed, and 73% of signs right where 80% were needed", "least_change_taken_as_resolved": "0.8 J/m²"}}, "failed": {"a work of adhesion's change between two substrates": "an error in a change of 0.68 J/m², against a bar of 0.45 and 0.60 for predicting no change"}}, "known_limit": "The work to part is the strained film's, while the metal's surface energy is the unstrained one. The contact angle, the cap on the work of adhesion and any interface energy therefore mix the two, and may be biased where the strain changes the film's area by over 5%, as it does in this cell. The size of that bias wasn't calculated.", "work_of_adhesion_J_per_m2": 0.55, "work_to_part_J_per_m2": 0.55, "work_to_part_before_sides_relax_J_per_m2": 0.6, "work_to_part_by_PET_MAD_J_per_m2": 0.34, "given_back_as_sides_relax_J_per_m2": {"film": 0.01, "ceramic": 0.04}, "contact_angle_degrees": 125, "metal_surface_energy_J_per_m2": 1.29, "ceramic_surface_energy_mean_of_both_faces_J_per_m2": 0.94, "first_layer_above_highest_ceramic_atom_angstrom": 2.25, "first_layer_to_nearest_ceramic_atom": {"Ag–O": {"least_angstrom": 2.36, "mean_angstrom": 2.9, "film_atoms": 13, "film_atoms_near_the_least": 6, "near_means_within_angstrom": 0.35}, "Ag–Sc": {"least_angstrom": 3.6, "mean_angstrom": 3.95, "film_atoms": 13, "film_atoms_near_the_least": 7, "near_means_within_angstrom": 0.35}, "Ag–P": {"least_angstrom": 3.44, "mean_angstrom": 3.86, "film_atoms": 13, "film_atoms_near_the_least": 6, "near_means_within_angstrom": 0.35}}, "in_the_top_angstrom_of_a_cell_of_the_bare_face": "2 O", "area_angstrom2": 114.0, "film_principal_strains": [0.0687, -0.0117], "angle_as_laid_between_film_shortest_in_plane_bond_and_face_shortest_repeat_degrees": 29.6, "k_mesh": [4, 2, 1], "electron_barrier_with_HSE06_edges_eV": 1.77, "ceramic_HSE06_gap_on_its_mesh_eV": 6.75, "barrier_range_over_the_middle_atoms_eV": 0.15, "barrier_definition": "The bulk's HSE06 conduction edge, lined up on the electrostatic potential at the slab's middle atoms, less the slab's r²SCAN+rVV10 Fermi level. The range is the span of those atoms' line-ups. That span is between single sites of a thin, relaxed slab, and isn't the mean's error. In 173 test designs the innermost atoms alone moved the mean by at most about 0.25 eV.", "bulk_HSE06_and_r2SCAN_edges_seconds_on_16_CPUs": 99, "crystals": ["ScPO₄ is indexed in I41/amd, with a = 6.565 Å, c = 5.790 Å, as DFT relaxed it. It started from the Crystallography Open Database's entry 9001949, which PET-MAD relaxed first."], "structure_relaxed_by_PET_MAD": {"cell_angstrom": [[0.0, 6.565, 0.0], [-17.369, 0.0, 0.0], [0.0, 0.0, 28.31]], "elements": ["O", "O", "O", "O", "O", "O", "Sc", "Sc", "Sc", "Sc", "Sc", "Sc", "P", "P", "P", "O", "O", "O", "P", "P", "P", "O", "O", "O", "O", "O", "O", "O", "O", "O", "O", "O", "O", "O", "O", "O", "O", "O", "O", "O", "O", "O", "Sc", "Sc", "Sc", "Sc", "Sc", "Sc", "P", "P", "P", "P", "P", "P", "O", "O", "O", "O", "O", "O", "O", "O", "O", "O", "O", "O", "O", "O", "O", "O", "O", "O", "O", "O", "O", "O", "O", "O", "Sc", "Sc", "Sc", "Sc", "Sc", "Sc", "P", "P", "P", "P", "P", "P", "O", "O", "O", "O", "O", "O", "O", "O", "O", "O", "O", "O", "O", "O", "O", "O", "O", "O", "Ag", "Ag", "Ag", "Ag", "Ag", "Ag", "Ag", "Ag", "Ag", "Ag", "Ag", "Ag", "Ag", "Ag", "Ag", "Ag", "Ag", "Ag", "Ag", "Ag", "Ag", "Ag", "Ag", "Ag", "Ag", "Ag", "Ag", "Ag", "Ag", "Ag", "Ag", "Ag", "Ag", "Ag", "Ag", "Ag", "Ag", "Ag", "Ag", "Ag", "Ag", "Ag", "Ag", "Ag", "Ag", "Ag", "Ag", "Ag", "Ag", "Ag", "Ag", "Ag"], "positions_angstrom": [[-7.631, 0.001, 5.501], [-1.841, 0.001, 5.501], [-13.421, 0.001, 5.501], [-8.291, 3.282, 5.5], [-2.501, 3.282, 5.5], [-14.081, 3.282, 5.5], [-10.039, 3.284, 6.745], [-4.249, 3.284, 6.745], [-15.829, 3.284, 6.745], [-11.672, 0.0, 6.744], [-5.882, 0.0, 6.744], [-0.093, 0.0, 6.744], [-8.678, 0.0, 6.591], [-2.889, 0.0, 6.591], [-14.468, 0.0, 6.591], [-9.703, 5.397, 6.571], [-3.914, 5.397, 6.571], [-15.493, 5.397, 6.571], [-7.244, 3.283, 6.59], [-1.454, 3.283, 6.59], [-13.033, 3.283, 6.59], [-9.701, 1.169, 6.576], [-3.911, 1.169, 6.576], [-15.491, 1.169, 6.576], [-6.219, 2.115, 6.573], [-0.43, 2.115, 6.573], [-12.009, 2.115, 6.573], [-6.22, 4.452, 6.573], [-0.43, 4.452, 6.573], [-12.01, 4.452, 6.573], [-7.774, 6.563, 7.872], [-1.984, 6.563, 7.872], [-13.564, 6.563, 7.872], [-8.148, 3.284, 7.872], [-2.358, 3.284, 7.872], [-13.938, 3.284, 7.872], [-11.112, 6.564, 8.785], [-5.323, 6.564, 8.785], [-16.902, 6.564, 8.785], [-10.6, 3.283, 8.785], [-4.81, 3.283, 8.785], [-16.39, 3.283, 8.785], [-7.237, 0.0, 9.972], [-1.448, 0.0, 9.972], [-13.027, 0.0, 9.972], [-8.685, 3.282, 9.972], [-2.895, 3.282, 9.972], [-14.474, 3.282, 9.972], [-11.58, 3.282, 9.972], [-5.79, 3.282, 9.972], [-0.0, 3.282, 9.972], [-10.132, 0.0, 9.972], [-4.342, 0.0, 9.972], [-15.922, 0.0, 9.972], [-6.765, 4.47, 9.972], [-0.975, 4.47, 9.972], [-12.554, 4.47, 9.972], [-9.157, 5.378, 9.972], [-3.367, 5.378, 9.972], [-14.947, 5.378, 9.972], [-6.765, 2.095, 9.972], [-0.975, 2.095, 9.972], [-12.554, 2.095, 9.972], [-9.157, 1.187, 9.972], [-3.367, 1.187, 9.972], [-14.947, 1.187, 9.972], [-10.609, 3.285, 11.18], [-4.817, 3.282, 11.178], [-16.398, 3.284, 11.178], [-11.105, 0.001, 11.177], [-5.313, 0.001, 11.18], [-16.892, -0.001, 11.18], [-8.161, 3.276, 12.12], [-2.368, 3.278, 12.124], [-13.945, 3.288, 12.112], [-7.759, 6.569, 12.126], [-1.974, 6.564, 12.115], [-13.556, 6.559, 12.119], [-10.076, 3.283, 13.206], [-4.28, 3.285, 13.194], [-15.868, 3.282, 13.195], [-11.632, 6.566, 13.196], [-5.847, 6.561, 13.208], [-0.052, 6.564, 13.204], [-8.688, 6.566, 13.367], [-2.899, 6.564, 13.356], [-14.474, 6.568, 13.368], [-7.231, 3.281, 13.358], [-1.447, 3.277, 13.373], [-13.024, 3.281, 13.357], [-9.7, 1.176, 13.383], [-3.909, 1.172, 13.388], [-15.487, 1.174, 13.383], [-6.22, 2.108, 13.39], [-0.429, 2.106, 13.388], [-12.012, 2.11, 13.381], [-9.704, 5.395, 13.377], [-3.91, 5.391, 13.382], [-15.488, 5.395, 13.401], [-6.22, 4.454, 13.373], [-0.432, 4.451, 13.393], [-12.013, 4.455, 13.399], [-7.684, 6.557, 14.512], [-1.869, 6.563, 14.481], [-13.446, 6.574, 14.491], [-8.247, 3.293, 14.496], [-2.462, 3.281, 14.508], [-14.056, 3.276, 14.477], [-19.632, 6.587, 16.816], [-18.202, 4.071, 16.801], [-16.913, 8.113, 16.817], [-23.541, 7.609, 16.812], [-22.273, 5.092, 16.794], [-20.984, 9.128, 16.799], [-26.307, 6.105, 16.779], [-24.886, 3.58, 16.792], [-30.234, 7.106, 16.795], [-28.892, 4.572, 16.795], [-27.65, 8.619, 16.801], [-33.017, 5.595, 16.815], [-31.649, 9.631, 16.821], [-18.938, 8.62, 18.742], [-17.614, 6.096, 18.759], [-16.242, 3.567, 18.769], [-22.94, 9.636, 18.758], [-21.577, 7.104, 18.765], [-20.249, 4.575, 18.746], [-25.599, 8.116, 18.734], [-24.286, 5.59, 18.743], [-29.631, 9.122, 18.75], [-28.27, 6.596, 18.752], [-26.91, 4.076, 18.742], [-32.261, 7.606, 18.747], [-30.943, 5.086, 18.738], [-19.588, 6.597, 20.772], [-18.252, 4.072, 20.772], [-16.916, 8.112, 20.772], [-23.596, 7.607, 20.772], [-22.26, 5.082, 20.772], [-20.924, 9.122, 20.772], [-26.268, 6.092, 20.772], [-24.932, 3.567, 20.772], [-30.276, 7.102, 20.772], [-28.94, 4.577, 20.772], [-27.604, 8.617, 20.772], [-32.949, 5.587, 20.772], [-31.612, 9.627, 20.772], [-18.92, 8.617, 22.81], [-17.584, 6.092, 22.81], [-16.247, 3.567, 22.81], [-22.928, 9.627, 22.81], [-21.592, 7.102, 22.81], [-20.256, 4.577, 22.81], [-25.6, 8.112, 22.81], [-24.264, 5.587, 22.81], [-29.608, 9.122, 22.81], [-28.272, 6.597, 22.81], [-26.936, 4.072, 22.81], [-32.281, 7.607, 22.81], [-30.944, 5.082, 22.81]]}, "structure_relaxed_by_DFT": {"cell_angstrom": [[0.0, 6.565, 0.0], [-17.369, 0.0, 0.0], [0.0, 0.0, 28.31]], "elements": ["O", "O", "O", "O", "O", "O", "Sc", "Sc", "Sc", "Sc", "Sc", "Sc", "P", "P", "P", "O", "O", "O", "P", "P", "P", "O", "O", "O", "O", "O", "O", "O", "O", "O", "O", "O", "O", "O", "O", "O", "O", "O", "O", "O", "O", "O", "Sc", "Sc", "Sc", "Sc", "Sc", "Sc", "P", "P", "P", "P", "P", "P", "O", "O", "O", "O", "O", "O", "O", "O", "O", "O", "O", "O", "O", "O", "O", "O", "O", "O", "O", "O", "O", "O", "O", "O", "Sc", "Sc", "Sc", "Sc", "Sc", "Sc", "P", "P", "P", "P", "P", "P", "O", "O", "O", "O", "O", "O", "O", "O", "O", "O", "O", "O", "O", "O", "O", "O", "O", "O", "Ag", "Ag", "Ag", "Ag", "Ag", "Ag", "Ag", "Ag", "Ag", "Ag", "Ag", "Ag", "Ag", "Ag", "Ag", "Ag", "Ag", "Ag", "Ag", "Ag", "Ag", "Ag", "Ag", "Ag", "Ag", "Ag", "Ag", "Ag", "Ag", "Ag", "Ag", "Ag", "Ag", "Ag", "Ag", "Ag", "Ag", "Ag", "Ag", "Ag", "Ag", "Ag", "Ag", "Ag", "Ag", "Ag", "Ag", "Ag", "Ag", "Ag", "Ag", "Ag"], "positions_angstrom": [[-7.631, 0.001, 5.501], [-1.841, 0.001, 5.501], [-13.421, 0.001, 5.501], [-8.291, 3.282, 5.5], [-2.501, 3.282, 5.5], [-14.081, 3.282, 5.5], [-10.039, 3.284, 6.745], [-4.249, 3.284, 6.745], [-15.829, 3.284, 6.745], [-11.672, 0.0, 6.744], [-5.882, 0.0, 6.744], [-0.093, 0.0, 6.744], [-8.678, 0.0, 6.591], [-2.889, 0.0, 6.591], [-14.468, 0.0, 6.591], [-9.703, 5.397, 6.571], [-3.914, 5.397, 6.571], [-15.493, 5.397, 6.571], [-7.244, 3.283, 6.59], [-1.454, 3.283, 6.59], [-13.033, 3.283, 6.59], [-9.701, 1.169, 6.576], [-3.911, 1.169, 6.576], [-15.491, 1.169, 6.576], [-6.219, 2.115, 6.573], [-0.43, 2.115, 6.573], [-12.009, 2.115, 6.573], [-6.22, 4.452, 6.573], [-0.43, 4.452, 6.573], [-12.01, 4.452, 6.573], [-7.774, 6.563, 7.872], [-1.984, 6.563, 7.872], [-13.564, 6.563, 7.872], [-8.148, 3.284, 7.872], [-2.358, 3.284, 7.872], [-13.938, 3.284, 7.872], [-11.112, 6.564, 8.785], [-5.323, 6.564, 8.785], [-16.902, 6.564, 8.785], [-10.6, 3.283, 8.785], [-4.81, 3.283, 8.785], [-16.39, 3.283, 8.785], [-7.237, 0.0, 9.972], [-1.448, 0.0, 9.972], [-13.027, 0.0, 9.972], [-8.685, 3.282, 9.972], [-2.895, 3.282, 9.972], [-14.474, 3.282, 9.972], [-11.58, 3.282, 9.972], [-5.79, 3.282, 9.972], [-0.0, 3.282, 9.972], [-10.132, 0.0, 9.972], [-4.342, 0.0, 9.972], [-15.922, 0.0, 9.972], [-6.765, 4.47, 9.972], [-0.975, 4.47, 9.972], [-12.554, 4.47, 9.972], [-9.157, 5.378, 9.972], [-3.367, 5.378, 9.972], [-14.947, 5.378, 9.972], [-6.765, 2.095, 9.972], [-0.975, 2.095, 9.972], [-12.554, 2.095, 9.972], [-9.157, 1.187, 9.972], [-3.367, 1.187, 9.972], [-14.947, 1.187, 9.972], [-10.599, 3.284, 11.159], [-4.808, 3.281, 11.158], [-16.388, 3.283, 11.158], [-11.115, 0.001, 11.157], [-5.323, 0.0, 11.159], [-16.901, -0.002, 11.16], [-8.171, 3.279, 12.062], [-2.378, 3.282, 12.07], [-13.958, 3.292, 12.054], [-7.75, 6.57, 12.07], [-1.96, 6.563, 12.056], [-13.545, 6.558, 12.06], [-10.077, 3.287, 13.239], [-4.282, 3.284, 13.234], [-15.87, 3.283, 13.224], [-11.635, 6.568, 13.221], [-5.849, 6.561, 13.242], [-0.05, 6.565, 13.235], [-8.69, 6.567, 13.308], [-2.898, 6.565, 13.294], [-14.473, 6.57, 13.307], [-7.231, 3.282, 13.299], [-1.445, 3.279, 13.314], [-13.025, 3.283, 13.296], [-9.697, 1.178, 13.318], [-3.901, 1.176, 13.314], [-15.481, 1.178, 13.31], [-6.228, 2.105, 13.32], [-0.435, 2.105, 13.318], [-12.02, 2.109, 13.305], [-9.702, 5.395, 13.306], [-3.903, 5.391, 13.313], [-15.481, 5.395, 13.336], [-6.222, 4.455, 13.306], [-0.432, 4.453, 13.324], [-12.02, 4.458, 13.325], [-7.689, 6.552, 14.452], [-1.872, 6.564, 14.418], [-13.445, 6.575, 14.427], [-8.246, 3.295, 14.434], [-2.456, 3.287, 14.449], [-14.055, 3.278, 14.415], [-19.623, 6.588, 16.746], [-18.184, 4.072, 16.711], [-16.892, 8.115, 16.685], [-23.507, 7.619, 16.693], [-22.278, 5.085, 16.673], [-21.006, 9.118, 16.694], [-26.314, 6.093, 16.706], [-24.873, 3.575, 16.718], [-30.21, 7.106, 16.723], [-28.866, 4.576, 16.69], [-27.659, 8.603, 16.696], [-33.033, 5.582, 16.708], [-31.656, 9.622, 16.752], [-18.935, 8.624, 18.623], [-17.606, 6.104, 18.655], [-16.248, 3.559, 18.664], [-22.935, 9.638, 18.654], [-21.581, 7.092, 18.657], [-20.251, 4.562, 18.631], [-25.588, 8.11, 18.621], [-24.276, 5.601, 18.633], [-29.624, 9.133, 18.642], [-28.264, 6.593, 18.655], [-26.907, 4.06, 18.641], [-32.266, 7.59, 18.636], [-30.943, 5.085, 18.624], [-19.587, 6.596, 20.611], [-18.251, 4.071, 20.611], [-16.915, 8.111, 20.611], [-23.596, 7.606, 20.611], [-22.26, 5.081, 20.611], [-20.923, 9.121, 20.611], [-26.268, 6.091, 20.611], [-24.932, 3.566, 20.611], [-30.276, 7.101, 20.611], [-28.94, 4.576, 20.611], [-27.604, 8.616, 20.611], [-32.948, 5.586, 20.611], [-31.612, 9.626, 20.611], [-18.919, 8.616, 22.649], [-17.583, 6.091, 22.649], [-16.247, 3.566, 22.649], [-22.928, 9.626, 22.649], [-21.592, 7.101, 22.649], [-20.255, 4.576, 22.649], [-25.6, 8.111, 22.649], [-24.264, 5.586, 22.649], [-29.608, 9.121, 22.649], [-28.272, 6.596, 22.649], [-26.936, 4.071, 22.649], [-32.28, 7.606, 22.649], [-30.944, 5.081, 22.649]]}, "run_times": ["search of a film's placings with PET-MAD (160 atoms): 77 s on 16 vCPUs (AMD EPYC).", "r²SCAN+rVV10 relaxation of a slab, 5 runs (52 to 160 atoms): 61 to 524 s each on 16 vCPUs (AMD EPYC, Intel Xeon).", "r²SCAN+rVV10 levels of a slab (160 atoms): 196 s on 16 vCPUs (AMD EPYC)."]}